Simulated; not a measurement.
{"material": "amorphous Si₅₆Zr₂₃Sr₁₆Mg₅ oxynitride with 54% N", "nominal_atomic_percent": {"Mg": 2.08, "N": 31.59, "O": 26.91, "Si": 23.24, "Sr": 6.64, "Zr": 9.55}, "how_its_cells_were_made": "The learned potential PET-MAD-S 1.6 cooled 6 melts of about 101 atoms (starting temperature 3900 to 4300 K) at 85 to 95 K/ps, with its pressure corrected to DFT's, to 45% of their starting temperature, and then to 300 K in a few ps. VASP, in r²SCAN+rVV10 without spin, then relaxed each glass's atoms and volume at 0 K. Springs kept the hot anions from pairing. So fast a quench leaves more disorder than a real glass has, and the composition may really crystallise or unmix.", "cell": "Number 3 of 6. One cell's values scatter about the glass's.", "atoms_in_the_cell": {"Mg": 2, "N": 32, "O": 28, "Si": 24, "Sr": 6, "Zr": 10}, "structure": {"method": "A learned potential's quench, last relaxed in r²SCAN+rVV10 by our DFT code.", "cubic_cell_side_angstrom": 11.117, "positions_angstrom": {"Mg": [[5.51, 3.98, 5.01], [10.56, 3.19, 0.53]], "N": [[4.83, 7.71, 6.49], [9.11, 0.06, 10.58], [9.98, 2.95, 6.27], [6.57, 7.11, 8.81], [7.1, 2.97, 5.87], [0.53, 8.52, 8.31], [3.72, 3.62, 4.14], [1.03, 3.82, 4.87], [0.04, 10.0, 10.64], [4.86, 10.41, 7.87], [10.73, 3.6, 2.57], [7.58, 10.56, 4.33], [1.72, 7.84, 10.74], [9.28, 7.99, 0.25], [2.9, 2.48, 6.6], [3.77, 3.54, 1.13], [10.71, 5.32, 0.56], [9.02, 8.95, 8.84], [5.86, 4.47, 10.73], [4.01, 1.23, 9.75], [7.13, 9.2, 6.99], [4.91, 9.93, 5.07], [6.48, 0.71, 0.37], [1.4, 7.52, 5.91], [6.35, 2.26, 8.61], [9.64, 7.68, 6.55], [9.03, 0.64, 6.35], [2.57, 9.75, 6.69], [5.3, 4.43, 7.24], [8.62, 2.62, 0.37], [4.05, 6.23, 10.6], [6.8, 8.02, 4.09]], "O": [[2.23, 9.26, 3.59], [2.85, 5.29, 6.14], [8.6, 0.37, 2.05], [3.72, 8.22, 8.9], [6.4, 5.37, 3.95], [4.28, 7.1, 3.54], [11.04, 0.93, 8.64], [0.6, 1.58, 11.1], [10.08, 6.48, 9.2], [8.6, 2.04, 4.02], [8.23, 5.53, 10.83], [0.4, 1.24, 4.33], [9.87, 8.86, 4.0], [11.1, 10.1, 6.1], [7.93, 4.32, 8.16], [1.97, 2.36, 2.67], [3.2, 3.75, 9.79], [2.33, 10.24, 9.37], [6.68, 9.59, 9.84], [3.95, 0.68, 1.56], [6.31, 6.87, 1.74], [0.16, 6.54, 2.94], [2.41, 6.21, 8.41], [5.75, 10.03, 2.42], [1.96, 4.99, 2.26], [6.26, 1.4, 2.93], [9.73, 5.33, 4.94], [0.32, 5.26, 6.97]], "Si": [[9.71, 6.4, 10.82], [1.05, 9.05, 6.78], [0.61, 2.71, 3.62], [3.37, 9.75, 8.2], [10.8, 0.51, 10.19], [7.74, 0.81, 3.41], [6.73, 3.47, 7.43], [2.84, 7.11, 9.8], [8.57, 2.18, 5.72], [5.9, 6.81, 3.35], [6.19, 9.61, 4.02], [9.5, 9.42, 10.43], [4.17, 4.52, 10.91], [5.48, 9.37, 6.63], [2.65, 3.75, 5.49], [10.76, 4.33, 5.77], [1.69, 6.12, 6.93], [10.08, 7.78, 8.19], [8.17, 1.0, 0.52], [1.19, 9.11, 9.81], [3.0, 3.71, 2.61], [0.28, 5.14, 2.09], [7.3, 8.69, 8.64], [5.54, 0.43, 1.74]], "Sr": [[8.24, 4.16, 2.62], [2.51, 7.39, 1.87], [8.15, 8.82, 2.17], [3.3, 0.73, 4.7], [0.23, 10.43, 2.85], [7.57, 6.32, 6.19]], "Zr": [[8.84, 9.73, 5.87], [6.36, 6.48, 10.84], [10.67, 7.22, 4.8], [7.53, 3.6, 10.04], [4.08, 2.77, 8.23], [4.8, 6.4, 7.94], [3.35, 8.35, 4.99], [2.94, 1.82, 0.15], [5.86, 0.38, 9.43], [10.96, 1.09, 6.64]]}}, "density": {"method": "The volume that VASP's r²SCAN+rVV10 gave after the learned potential's quench.", "known_error": "It was 4% from the measured density (root mean square) in 45 oxide glasses and dense films.", "g_per_cm3": 3.69}, "thermal_conductivity": {"method": "Calculated by the harmonic theory of Allen and Feldman, in r²SCAN+rVV10 without spin, by our plane-wave PAW DFT code. That relaxed the cell's atoms again at its volume, to 0.003 eV/Å, and found its force constants by perturbation theory, at 500 eV and Γ. They were interpolated to 4×4×4 wavevectors, with the long-ranged forces of the Born charges. A mode's diffusivity sums its couplings to the others by the heat flux, and we gave that sum's delta function a Gaussian's standard deviation of 1.4 meV, which is four spacings of the lower half of the modes. The modes have Bose–Einstein statistics, and the structure is frozen at every temperature. Anharmonicity, the long free paths of sound waves, any electrons' heat and a film's interfaces are left out.", "known_error": "It usually reads low, and it failed its check on films. For about 55 bulk oxide glasses at room temperature, it gave a median 0.8 of the measured value, and 0.65 to 1.1 for eight in ten. About a quarter of those were measured as diffusivities, which we multiplied by our own heat capacities. For 19 oxide and nitride films the median was 0.8 too, but that range was 0.5 to 1.6, and it predicted the changes between one laboratory's films no better than assuming none. In–Zn and In–Ga–Zn oxides read 0.45 to 0.75, and no oxide of Hf or Zr could be checked. Other temperatures are nearly unchecked, and the cold values can be much lower still, as Si₃N₄'s was at 100 K.", "at_300_k_w_per_m_k": 0.729, "along_x_y_and_z_at_300_k_w_per_m_k": [0.726, 0.686, 0.776], "by_temperature_w_per_m_k": {"100 K": 0.351, "150 K": 0.492, "200 K": 0.594, "250 K": 0.671, "300 K": 0.729, "400 K": 0.81, "500 K": 0.86, "600 K": 0.892}}, "dielectric_response": {"method": "Perturbation theory in r²SCAN+rVV10 by our DFT code, on a shifted 2×2×2 mesh, with the ions' part from the harmonic modes at Γ. One soft mode can dominate that part in a cell.", "known_error": "These weren't themselves checked against measurements. In 356 oxide cells both constants were a median 2% above those of a method in VASP, whose static constant erred by about 25% against measured oxides. That one was 1.6 to 1.8 times too high for five of nine films with much La or Zr, and only 0.4 to 0.6 of the four highest measured constants, those of Nb₂O₅, SrTa₂O₆, LaLuO₃ and a bismuth borate.", "electronic_dielectric_constant": 3.91, "static_dielectric_constant": 12.2, "mean_born_charges_e": {"Mg": 2.0, "N": -2.54, "O": -2.13, "Si": 3.22, "Sr": 2.57, "Zr": 4.42}}, "run_times": ["r²SCAN+rVV10 relaxation, perturbation theory with a field and Allen–Feldman sums in our DFT code (102 atoms): 490 s on 16 vCPUs (AMD EPYC)."]}